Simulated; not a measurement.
{"subject": "a clean grain boundary", "material": "Ir (fcc)", "boundary": "Σ29 (423)[11-2] symmetric tilt boundary", "method": "Plane-wave PAW DFT in our DFT code, at 0 K, without vibrations or spin–orbit coupling. The cell is a periodic bicrystal of 68 atoms, with two equivalent boundaries about 12 Å apart. r²SCAN relaxed its atoms (to 0.01 eV/Å, from a shaken start in place of the program's test for saddles) and its third vector, with the other two held at r²SCAN's bulk lattice. The boundary's energy is the bicrystal's excess over the perfect crystal, on the same k-points in the plane. The work of separation is the energy to part one boundary into two faces in the same repeat, so it has no plastic work and no larger reconstruction. The faces are as the cut leaves them, and may keep part of the boundary. r²SCAN relaxed the faces on a coarser mesh, and their energy is on the bicrystal's. The values in PBEsol and RPBE are single points on r²SCAN's structures, scaled evenly to each method's own bulk volume. The bicrystal's mesh has 82 k-points, a Gaussian smearing of 0.15 eV is extrapolated to none, and the smooth cutoff's middle is 570 eV in r²SCAN, 450 eV in PBEsol and 450 eV in RPBE. The search for lower electronic states was on for these energies.", "search": "Potentials only proposed the structures. 629 trials, many with annealing, varied the grains' slide and the boundary's number of atoms, in repeats of up to 2 coincidence cells. Most ran on the learned potential NEP89, and the learned potential PET-MAD ranked the best. The first two searches, which were independent, ended on the same energy. r²SCAN relaxed 2 candidates, and this is the lowest that ended soundly, or the simplest within 0.003 J/m² plus 0.7% of it. The cut is the weakest that the potential found among 48 flat and wavy ones, with the two weakest compared in r²SCAN.", "lab_check": "This sort missed its lab check, of clean boundaries in metals. The median of three of our higher-energy boundaries stood for a polycrystal. The energies were measured hot, and ours are at 0 K. Works of separation are unchecked.", "our_tests": "These are of samples from all our crystals. Of 62 boundaries searched again, about three times as long and from other seeds, 4 fell by 3 to 5% in energy and no other by over 1%. In 30, grains 1.7 times as thick changed the energy by 1.3% on average (at most 6.5%), and the excess volume by 0.03 Å (10% of its mean). Relaxing 13 again, with no symmetry and the program's own tolerances and test for saddles, left 12 within 0.5%, while one grain of the other transformed. On six, VASP's r²SCAN was within 3% of our DFT code's in the work of separation, and in the energy within 4%, or 0.003 J/m² for a twin of 0.02.", "geometry": {"relation": "The upper grain is the lower one turned by 180° about the boundary's normal.", "disorientation_deg": 46.4, "lower_grain's_directions": {"x": "[11-2]", "y": "[-7 11 2]"}, "r²SCAN_lattice_constants_A": [3.845, 3.845, 3.845], "in_series": ["symmetric tilt about [11-2], at 149.6° (the tilt angle, which is 0° on (1-10))"]}, "boundary_energy_J_m2": {"r²SCAN": 1.584, "PBEsol": 1.726, "RPBE": 1.445}, "work_of_separation_J_m2": {"r²SCAN": 4.34, "PBEsol": 4.6, "RPBE": 3.49}, "agreement": "The methods agree on the sign of the boundary's energy, and span 18% of r²SCAN's value. The methods agree on the sign of the work of separation, and span 26% of r²SCAN's value.", "r²SCAN_form": {"about": "A bond joins atoms within 3.28 Å. An atom is disturbed if its nearest shells, of twelve or more atoms, lie, as a root mean square, over a tenth of the shortest bond from their places in either grain. A hole's radius is the distance from its middle to the nearest nucleus. Counts are for one boundary.", "excess_volume_A3_per_A2": 0.31, "repeat_in_coincidence_cells": 1, "repeat's_area_A2": 39.8, "the_boundary's_plane_is": "a glide plane", "disturbed_atoms_per_nm2": 35.2, "net_bonds_missing_per_nm2": 25.1, "bonds_cut_in_separation_per_nm2": 55.3, "shortest_distances_A": {"bicrystal": {"Ir–Ir": 2.51}, "bulk": {"Ir–Ir": 2.72}}, "roomiest_hole's_radius_A": {"bicrystal": 2.22, "bulk": 1.92}}, "r²SCAN_sites": {"about": "The 7 most disturbed of the boundary's unlike sites, and then the bulk's.", "columns": ["element", "height_over_the_boundary_A", "in_each_repeat", "bonds", "shortest_bond_A", "mean_bond_A", "voronoi_volume_A3", "bader_charge_e"], "rows": [["Ir", 0.51, 2, 9, 2.51, 2.6, 14.4, -0.01], ["Ir", 1.44, 2, 11, 2.55, 2.71, 14.8, -0.02], ["Ir", 0.58, 2, 11, 2.66, 2.76, 16.0, 0.01], ["Ir", 1.73, 2, 11, 2.62, 2.73, 15.1, -0.02], ["Ir", 2.07, 2, 11, 2.62, 2.73, 15.3, -0.01], ["Ir", 1.12, 2, 10, 2.51, 2.68, 15.2, -0.01], ["Ir", 2.49, 2, 11, 2.61, 2.71, 15.1, 0.0], ["Ir", "bulk", null, 12, 2.72, 2.72, 14.2, 0.0]]}, "r²SCAN_other_forms": [{"repeat_in_coincidence_cells": 1, "boundary_energy_J_m2": 1.724, "excess_volume_A3_per_A2": 0.32}], "r²SCAN_structure": {"about": "The relaxed bicrystal, in Cartesian Å. One boundary lies at z = 12.45, and the other at about 0.", "cell": [[4.709, 0.0, 0.0], [1.57, 8.453, 0.0], [0.0, 0.0, 24.896]], "atoms": ["Ir 4.69 2.56 0.51", "Ir 2.35 1.30 0.58", "Ir 0.02 0.06 1.12", "Ir 3.88 7.15 1.44", "Ir 1.62 5.75 1.73", "Ir 3.92 4.53 2.07", "Ir 1.56 3.20 2.49", "Ir 3.90 1.89 2.87", "Ir 1.59 0.58 3.19", "Ir 5.50 7.72 3.56", "Ir 3.14 6.41 3.91", "Ir 5.50 5.09 4.24", "Ir 3.15 3.79 4.61", "Ir 0.77 2.48 4.99", "Ir 3.13 1.15 5.36", "Ir 2.35 8.30 5.69", "Ir 4.71 6.99 6.05", "Ir 2.35 5.69 6.40", "Ir 4.71 4.38 6.76", "Ir 2.37 3.07 7.08", "Ir 4.72 1.75 7.46", "Ir 2.34 0.43 7.84", "Ir 1.56 7.59 8.21", "Ir 3.93 6.27 8.53", "Ir 1.57 4.96 8.89", "Ir 3.91 3.65 9.26", "Ir 1.59 2.33 9.58", "Ir 3.93 1.03 9.96", "Ir 3.15 8.15 10.37", "Ir 5.45 6.93 10.72", "Ir 3.19 5.53 11.01", "Ir 5.47 4.16 11.33", "Ir 3.15 2.92 11.87", "Ir 0.80 1.66 11.93", "Ir 1.59 5.89 12.96", "Ir 3.93 7.15 13.02", "Ir 6.26 8.39 13.56", "Ir 2.40 1.30 13.89", "Ir 4.66 2.71 14.18", "Ir 2.36 3.93 14.52", "Ir 4.71 5.25 14.93", "Ir 2.38 6.56 15.32", "Ir 4.69 7.88 15.64", "Ir 0.78 0.74 16.01", "Ir 3.14 2.04 16.36", "Ir 0.78 3.36 16.68", "Ir 3.13 4.66 17.05", "Ir 5.50 5.98 17.43", "Ir 3.15 7.30 17.81", "Ir 3.93 0.15 18.14", "Ir 1.57 1.46 18.49", "Ir 3.93 2.77 18.85", "Ir 1.57 4.08 19.21", "Ir 3.91 5.38 19.53", "Ir 1.56 6.70 19.91", "Ir 3.94 8.02 20.29", "Ir 4.72 0.87 20.66", "Ir 2.35 2.18 20.98", "Ir 4.71 3.49 21.34", "Ir 2.37 4.80 21.71", "Ir 4.69 6.12 22.03", "Ir 2.35 7.43 22.41", "Ir 3.13 0.30 22.82", "Ir 0.83 1.52 23.17", "Ir 3.09 2.92 23.45", "Ir 0.81 4.29 23.78", "Ir 3.13 5.53 24.32", "Ir 5.48 6.79 24.38"]}, "run_times": ["search for the boundary's low forms, on the learned potential NEP89 (in LAMMPS) and the learned potential PET-MAD, 2 runs: 285 to 348 s each on 16 vCPUs (AMD EPYC).", "r²SCAN relaxation of the bulk, in our DFT code (1 atoms): 14 s on 16 vCPUs (AMD EPYC).", "r²SCAN relaxation of one form of the boundary, with single points of it and of the perfect crystal, in our DFT code, 2 runs (66 to 68 atoms): 383 to 473 s each on 16 vCPUs (AMD EPYC).", "r²SCAN single points of the bicrystal and the perfect crystal, in our DFT code, 2 runs (66 to 68 atoms): 1,063 to 2,135 s each on 16 vCPUs (AMD EPYC).", "search for the weakest cut, on the learned potential PET-MAD (68 atoms): 100 s on 16 vCPUs (AMD EPYC).", "r²SCAN relaxation and single point of the cleaved cell, in our DFT code, 2 runs (68 atoms): 1,852 to 2,863 s each on 16 vCPUs (AMD EPYC).", "PBEsol relaxation of the bulk, in our DFT code (1 atoms): 16 s on 16 vCPUs (AMD EPYC).", "PBEsol single points of the bicrystal and the perfect crystal, in our DFT code (68 atoms): 795 s on 16 vCPUs (AMD EPYC).", "PBEsol single point of the cleaved cell, in our DFT code (68 atoms): 540 s on 16 vCPUs (AMD EPYC).", "RPBE relaxation of the bulk, in our DFT code (1 atoms): 12 s on 16 vCPUs (AMD EPYC).", "RPBE single points of the bicrystal and the perfect crystal, in our DFT code (68 atoms): 778 s on 16 vCPUs (AMD EPYC).", "RPBE single point of the cleaved cell, in our DFT code (68 atoms): 624 s on 16 vCPUs (AMD EPYC)."]}